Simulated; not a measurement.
{"formula": "CaLaPt2", "space_group": "Fm-3m", "property": "plasma frequency and Fermi velocity", "method": {"name": "r²SCAN", "program": "The DFT code and BoltzTraP2 26.3.1", "known_error": "In our tests on 28 metals, its plasma frequencies missed the measured ones by 13% in the median and were mostly too high, most of all in the magnets Fe and FeSn, at 1.7 and 2.6 times the measured."}, "notes": ["BoltzTraP2 interpolated the bands from 84 irreducible k-points. The sums over the Fermi surface are at 300 K, without spin–orbit coupling. The plasma frequency is Drude's, unscreened. All electrons are taken to have one mean free path λ, which isn't calculated. Correlations that make electrons heavier are left out.", "The remaining notes are on the crystal's structure and ground state.", "The crystal lies 59 meV per atom above another structure of this formula, one from Alexandria in space group Amm2."], "structure": {"cell": {"a": 7.134}, "sites": [["Ca", "4a", 0, 0, 0], ["La", "4b", 0.5, 0.5, 0.5], ["Pt", "8c", 0.25, 0.25, 0.25]], "relaxed_in": "r²SCAN", "starting_structure": "a calculated one from the Alexandria database"}, "values": {"plasma_frequency_eV": 5.44, "rms_fermi_velocity_1e5_m_per_s": 7.47, "resistivity_times_mean_free_path_1e-16_ohm_m2": 12.7}, "ground_state": {"method": "r²SCAN", "program": "dft", "energy_above_hull_meV_per_atom": 59, "magnetic_order": "none"}, "notes_on_the_results": {"notes": ["On their own k-mesh, these sums have 0.46 states per eV and atom at the Fermi level."]}, "run_times": {"this_property": ["r²SCAN single point with band energies, 3 runs (4 atoms, 8×8×8 k-mesh): from 6 s (bands at 35 k-points) to 18 s (bands at 320 k-points) on 4 vCPUs (Intel Xeon), summing to 35 s.", "BoltzTraP2, band interpolation and Boltzmann transport, 2 runs (4 atoms, 3 bands): 7 s (35 irreducible k-points) and 7 s (84 irreducible k-points) on 4 vCPUs (AMD EPYC).", "Together these used 3.3 vCPU-minutes."]}}